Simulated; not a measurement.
{"formula": "Li3GaN2", "space_group": "Ia-3", "property": "infrared spectrum", "method": {"name": "r²SCAN, from the harmonic vibrations at Γ and the Born charges", "program": "dft", "known_error": "In our tests of r²SCAN on 200 measured infrared and Raman lines of 41 crystals, half of the frequencies were within 1.6% and nine in ten within 7%, soft ones worst, but no intensity was compared with a measurement."}, "notes": ["By symmetry, the optical modes are 5Ag + 5Eg + 17Tg, seen in Raman spectra alone; 19Tu, seen in infrared spectra alone; and 6Au + 6Eu, seen in neither.", "Only a few kinds of bond are examined in naming a mode's motion, so it may also stretch others.", "The lines are at their harmonic, transverse frequencies. Stability away from Γ wasn't calculated. Intensities are areas, averaged over directions and for a mole of the formula as it's written. A relative one has the largest as 100, and is null where symmetry forbids the line. Only the main shares of the kinetic energy are given.", "The remaining notes are on the crystal's structure and ground state.", "The gap in r²SCAN is typically 20 to 30% too narrow, by our tests."], "values": {"infrared_active_lines": 19, "strongest_line_cm-1": 464, "its_intensity_km_per_mol": 1583, "total_intensity_km_per_mol": 4099, "highest_polar_longitudinal_frequency_cm-1": 765, "lines": [{"frequency_cm-1": 149, "symmetry": "Au", "relative_intensity": null, "raman_active": false, "kinetic_energy": "Ga 74%, Li 19%"}, {"frequency_cm-1": 158, "symmetry": "Tu", "relative_intensity": 0, "raman_active": false, "kinetic_energy": "Ga 83%"}, {"frequency_cm-1": 159, "symmetry": "Tg", "relative_intensity": null, "raman_active": true, "kinetic_energy": "Ga 83%"}, {"frequency_cm-1": 170, "symmetry": "Tu", "relative_intensity": 0, "raman_active": false, "kinetic_energy": "Ga 76%, Li 18%"}, {"frequency_cm-1": 187, "symmetry": "Eu", "relative_intensity": null, "raman_active": false, "kinetic_energy": "Ga 73%, Li 20%"}, {"frequency_cm-1": 189, "symmetry": "Eg", "relative_intensity": null, "raman_active": true, "kinetic_energy": "Ga 72%, Li 23%"}, {"frequency_cm-1": 192, "symmetry": "Tg", "relative_intensity": null, "raman_active": true, "kinetic_energy": "Ga 83%"}, {"frequency_cm-1": 200, "symmetry": "Ag", "relative_intensity": null, "raman_active": true, "kinetic_energy": "Ga 73%, Li 21%"}, {"frequency_cm-1": 202, "symmetry": "Tg", "relative_intensity": null, "raman_active": true, "kinetic_energy": "Ga 75%, Li 22%"}, {"frequency_cm-1": 293, "symmetry": "Au", "relative_intensity": null, "raman_active": false, "kinetic_energy": "Li 79%"}, {"frequency_cm-1": 293, "symmetry": "Tu", "relative_intensity": 0, "raman_active": false, "kinetic_energy": "N 51%, Li 45%"}, {"frequency_cm-1": 298, "symmetry": "Tu", "relative_intensity": 10, "raman_active": false, "kinetic_energy": "Li 37%, N 35%, Ga 28%"}, {"frequency_cm-1": 299, "symmetry": "Tg", "relative_intensity": null, "raman_active": true, "kinetic_energy": "Li 73%, N 23%"}, {"frequency_cm-1": 305, "symmetry": "Eu", "relative_intensity": null, "raman_active": false, "kinetic_energy": "N 53%, Li 44%"}, {"frequency_cm-1": 317, "symmetry": "Tg", "relative_intensity": null, "raman_active": true, "kinetic_energy": "Li 53%, N 41%"}, {"frequency_cm-1": 325, "symmetry": "Ag", "relative_intensity": null, "raman_active": true, "kinetic_energy": "Li 82%, Ga 16%"}, {"frequency_cm-1": 327, "symmetry": "Tu", "relative_intensity": 0, "raman_active": false, "kinetic_energy": "Li 58%, N 32%"}, {"frequency_cm-1": 338, "symmetry": "Eg", "relative_intensity": null, "raman_active": true, "kinetic_energy": "Li 81%, Ga 18%"}, {"frequency_cm-1": 342, "symmetry": "Tg", "relative_intensity": null, "raman_active": true, "kinetic_energy": "Li 77%"}, {"frequency_cm-1": 349, "symmetry": "Tu", "relative_intensity": 0, "raman_active": false, "kinetic_energy": "N 59%, Li 28%"}, {"frequency_cm-1": 364, "symmetry": "Eu", "relative_intensity": null, "raman_active": false, "kinetic_energy": "N 46%, Li 41%"}, {"frequency_cm-1": 377, "symmetry": "Tu", "relative_intensity": 2, "raman_active": false, "kinetic_energy": "Li 57%, N 40%", "motion": "stretches Li–N"}, {"frequency_cm-1": 379, "symmetry": "Tg", "relative_intensity": null, "raman_active": true, "kinetic_energy": "N 63%, Li 33%"}, {"frequency_cm-1": 396, "symmetry": "Tu", "relative_intensity": 30, "raman_active": false, "kinetic_energy": "N 72%, Li 25%", "motion": "stretches Li–N"}, {"frequency_cm-1": 400, "symmetry": "Tg", "relative_intensity": null, "raman_active": true, "kinetic_energy": "N 47%, Li 46%", "motion": "stretches Li–N"}, {"frequency_cm-1": 406, "symmetry": "Tu", "relative_intensity": 20, "raman_active": false, "kinetic_energy": "N 62%, Li 38%", "motion": "stretches Li–N"}, {"frequency_cm-1": 421, "symmetry": "Ag", "relative_intensity": null, "raman_active": true, "kinetic_energy": "Li 95%", "motion": "stretches Li–N"}, {"frequency_cm-1": 439, "symmetry": "Tu", "relative_intensity": 0, "raman_active": false, "kinetic_energy": "Li 87%"}, {"frequency_cm-1": 446, "symmetry": "Au", "relative_intensity": null, "raman_active": false, "kinetic_energy": "N 80%"}, {"frequency_cm-1": 447, "symmetry": "Tg", "relative_intensity": null, "raman_active": true, "kinetic_energy": "Li 77%, N 21%", "motion": "stretches Li–N"}, {"frequency_cm-1": 462, "symmetry": "Eg", "relative_intensity": null, "raman_active": true, "kinetic_energy": "Li 97%", "motion": "stretches Li–N"}, {"frequency_cm-1": 464, "symmetry": "Tg", "relative_intensity": null, "raman_active": true, "kinetic_energy": "Li 84%", "motion": "stretches Li–N"}, {"frequency_cm-1": 464, "symmetry": "Tu", "relative_intensity": 100, "raman_active": false, "kinetic_energy": "Li 65%, N 33%", "motion": "stretches Li–N"}, {"frequency_cm-1": 475, "symmetry": "Eu", "relative_intensity": null, "raman_active": false, "kinetic_energy": "Li 65%, N 30%", "motion": "stretches Li–N"}, {"frequency_cm-1": 482, "symmetry": "Tu", "relative_intensity": 9, "raman_active": false, "kinetic_energy": "Li 91%", "motion": "stretches Li–N"}, {"frequency_cm-1": 492, "symmetry": "Tg", "relative_intensity": null, "raman_active": true, "kinetic_energy": "Li 73%, N 24%", "motion": "stretches Li–N"}, {"frequency_cm-1": 503, "symmetry": "Tg", "relative_intensity": null, "raman_active": true, "kinetic_energy": "Li 52%, N 41%"}, {"frequency_cm-1": 503, "symmetry": "Ag", "relative_intensity": null, "raman_active": true, "kinetic_energy": "N 89%"}, {"frequency_cm-1": 515, "symmetry": "Eg", "relative_intensity": null, "raman_active": true, "kinetic_energy": "N 93%"}, {"frequency_cm-1": 516, "symmetry": "Tu", "relative_intensity": 9, "raman_active": false, "kinetic_energy": "N 62%, Li 30%", "motion": "stretches Li–N"}, {"frequency_cm-1": 521, "symmetry": "Au", "relative_intensity": null, "raman_active": false, "kinetic_energy": "Li 82%, N 16%"}, {"frequency_cm-1": 532, "symmetry": "Tg", "relative_intensity": null, "raman_active": true, "kinetic_energy": "Li 64%, N 31%", "motion": "stretches Li–N"}, {"frequency_cm-1": 542, "symmetry": "Tu", "relative_intensity": 0, "raman_active": false, "kinetic_energy": "Li 68%, N 30%"}, {"frequency_cm-1": 544, "symmetry": "Eu", "relative_intensity": null, "raman_active": false, "kinetic_energy": "Li 85%", "motion": "stretches Li–N"}, {"frequency_cm-1": 552, "symmetry": "Tu", "relative_intensity": 13, "raman_active": false, "kinetic_energy": "Li 84%"}, {"frequency_cm-1": 564, "symmetry": "Tg", "relative_intensity": null, "raman_active": true, "kinetic_energy": "Li 86%"}, {"frequency_cm-1": 568, "symmetry": "Tu", "relative_intensity": 32, "raman_active": false, "kinetic_energy": "Li 61%, N 39%"}, {"frequency_cm-1": 583, "symmetry": "Tg", "relative_intensity": null, "raman_active": true, "kinetic_energy": "Li 74%, N 25%"}, {"frequency_cm-1": 595, "symmetry": "Eu", "relative_intensity": null, "raman_active": false, "kinetic_energy": "N 52%, Li 44%", "motion": "stretches Li–N"}, {"frequency_cm-1": 606, "symmetry": "Tu", "relative_intensity": 18, "raman_active": false, "kinetic_energy": "N 85%", "motion": "stretches Ga–N"}, {"frequency_cm-1": 613, "symmetry": "Tu", "relative_intensity": 0, "raman_active": false, "kinetic_energy": "Li 59%, N 39%", "motion": "stretches Li–N and Ga–N"}, {"frequency_cm-1": 615, "symmetry": "Tg", "relative_intensity": null, "raman_active": true, "kinetic_energy": "N 62%, Li 36%"}, {"frequency_cm-1": 618, "symmetry": "Au", "relative_intensity": null, "raman_active": false, "kinetic_energy": "Li 94%", "motion": "stretches Li–N"}, {"frequency_cm-1": 635, "symmetry": "Ag", "relative_intensity": null, "raman_active": true, "kinetic_energy": "Li 92%"}, {"frequency_cm-1": 653, "symmetry": "Eg", "relative_intensity": null, "raman_active": true, "kinetic_energy": "Li 95%", "motion": "stretches Li–N"}, {"frequency_cm-1": 691, "symmetry": "Tg", "relative_intensity": null, "raman_active": true, "kinetic_energy": "N 71%, Li 26%", "motion": "stretches Ga–N and Li–N"}, {"frequency_cm-1": 729, "symmetry": "Tu", "relative_intensity": 13, "raman_active": false, "kinetic_energy": "N 91%", "motion": "stretches Ga–N"}, {"frequency_cm-1": 760, "symmetry": "Au", "relative_intensity": null, "raman_active": false, "kinetic_energy": "N 82%, Li 15%", "motion": "stretches Ga–N"}]}, "structure": {"cell": {"a": 9.559}, "sites": [["Li", "48e", 0.1147, 0.1464, 0.3776], ["Ga", "16c", 0.118, 0.118, 0.118], ["N", "8a", 0, 0, 0], ["N", "24d", 0.2274, 0, 0.25]], "relaxed_in": "r²SCAN", "starting_structure": "a measured one from the Crystallography Open Database"}, "ground_state": {"method": "r²SCAN", "program": "dft", "energy_above_hull_meV_per_atom": 0, "magnetic_order": "none"}, "notes_on_the_results": {"notes": ["The Born charges, as means over directions and each element's atoms, are 0.87 for Li, 2.52 for Ga and −2.56 for N. A line's dipole needn't follow from the mean Born charges, since their principal values run from −3.54 to −2.10 for N. A flat surface's strongest phonon polariton, at which the permittivity is −1, lies at 668 cm⁻¹, and most of its motion is that of lines of higher frequency than the one at 464 cm⁻¹."]}, "run_times": {"this_property": ["r²SCAN DFPT Γ-point phonons, permittivity and Born charges with their ground state (48 atoms, 3×3×3 k-mesh, further k-points of its own for the field's response): 69 s on 16 vCPUs (AMD EPYC)."]}}